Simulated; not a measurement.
{"formula": "V3RuIr2", "space_group": "P4/mmm", "property": "altermagnetism and spin splitting", "method": {"name": "r²SCAN", "program": "dft", "known_error": "Its classing of a given order agreed with a second analysis for all 137 antiferromagnets in our tests, so it is as sure as the calculated order and structure."}, "notes": ["In the calculated order, spins are parallel out to 2.79 Å, and opposed in all of the V2–V2 pairs at 3.39 Å and in none at 3.94 Å. An element's sites are numbered as they come in the structure. The real crystal's pattern can be another.", "The values leave out spin–orbit coupling.", "The remaining notes are on the crystal's structure and ground state.", "r²SCAN can give a metal moments that are too large, or that the real one lacks, and can choose the wrong order."], "values": {"is_altermagnet": false, "largest_spin_moment_within_a_sphere_μB": 0.7}, "structure": {"cell": {"a": 2.789, "c": 10.53}, "sites": [["V", "1a", 0, 0, 0], ["V", "2g", 0, 0, 0.3393], ["Ru", "1d", 0.5, 0.5, 0.5], ["Ir", "2h", 0.5, 0.5, 0.1722]], "relaxed_in": "r²SCAN", "starting_structure": "a calculated one from the Alexandria database"}, "ground_state": {"method": "r²SCAN", "program": "dft", "energy_above_hull_meV_per_atom": 86, "magnetic_order": "antiferromagnetic"}, "notes_on_the_results": {"notes": ["It isn't an altermagnet, since an inversion takes one spin's atoms to the other's, which makes the two spins' bands the same at every k-point. None of the orders that were searched is one."]}}